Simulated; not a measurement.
{"property": "migration barrier of a dopant or an impurity", "host": "SiC", "host_structure": "4H", "guest": "Mo", "defect": "interstitial Mo", "charge": 0, "unpaired_electrons": 0, "choice_of_charge": "A rough first look in r²SCAN tried the charges +4, +3, +2, +1 and 0. This one was taken as the lowest of those over part of the gap. It needn't be the stable one at a given Fermi level.", "definition": "The highest point of the lowest path that was found on which the guest can travel without end in at least one direction, counted from the defect's lowest form (a form is a relaxed local minimum), at a fixed charge and spin. As for diffusion in equilibrium, the path needn't pass through that form, though a guest that starts there has to get out of it first. The guest may take a host atom's site while that atom stays beside it (within 3.3 Å for the lowest form, unless the path has a lower one, and about 4.7 Å on the way, or 0.3 Å more in the larger cell). It leaves out the energy to form the defect, and any trapping at others.", "method": "Plane-wave PAW DFT in our DFT code, on the host's r²SCAN lattice, with the supercell fixed and all atoms free. Forms were relaxed from many starts and joined by climbing-image elastic bands, in r²SCAN at 420 eV, in 96 sites with one mean-value k-point. The search then went on from its low forms and hops in 400 sites with one mean-value k-point. In all it took 267 relaxations and 280 bands in r²SCAN. r²SCAN's barrier is from single points on the deciding structures, at 520 eV with 2×2×2 k-points. HSE06's adds to each of those the change from r²SCAN to HSE06 in the 96-site cell, where both relaxed the forms and the bands. HSE06 had no search of its own. The barrier has no spin polarisation. Single points at 420 eV, with the searches' k-points, then tested the lowest form and the highest saddle against r²SCAN's triplet and, if that lay under 2.5 eV above, against a start with opposite spins. Warnings about magnetism can come from those. There is no zero-point, thermal, spin–orbit or added dispersion term.", "known_errors": "Against measured barriers of interstitials, r²SCAN missed 13 in covalent semiconductors, mostly silicon, by 0.11 eV on average (at worst 0.75 too low); 5 of H, Li and He in TiO₂, SnO₂ and In₂O₃ by 0.42 eV on average (at worst 1.15 too low); and 10 loosely measured ones, most in nitrides, by 0.43 eV on average (at worst 1.15 too low). HSE06 did about as well. None was of a halogen or in HfO₂, ZrO₂ or Al₂O₃, and a measured barrier can include trapping or be along a harder direction. The search can miss a lower form or path. A second one, with other random starts and twice the effort, moved 3 of 97 barriers by over 0.1 eV. VASP, on the same structures, came within 0.02 eV of 18 r²SCAN barriers of closed-shell defects in hosts with a gap, on average, and 0.11 at worst.", "doubts": ["Some of these results are doubtful; see the notes after them."], "migration_barrier_eV": {"r2SCAN": 3.5, "HSE06": 3.71}, "r2SCAN_barrier_is_for_travel": "within the (0 0 1) plane", "directions": {"about": "These are r²SCAN's as relaxed, and those by extent count from form A. Directions and planes are in the conventional cell, and stand for their equivalents, which together may span more dimensions than one path does. All but the lowest had a lighter search, and so are upper bounds.", "r2SCAN_barriers_by_extent_of_travel_eV": {"within the (0 0 1) plane": 3.51, "in all three dimensions": 4.35}}, "path": {"about": "Structures and energies here are r²SCAN's as relaxed, before the final single points, and energies count from form A. A letter stands for all of a form's copies by symmetry, and a hop may be taken either way. Up to five of the lowest forms are listed, with those on the path. Other atoms than those named may lie well off their sites.", "forms": {"A": {"r2SCAN_energy_eV": 0.0, "is": "Mo between the sites. Nearest to the guest are 3 Si at 2.20 to 2.21 Å, 6 C at 2.21 to 2.32 Å and at least 3 Si at 2.48 Å."}, "B": {"r2SCAN_energy_eV": 0.71, "is": "Mo between the sites. Nearest to the guest are 4 Si at 2.14 to 2.15 Å and 6 C at 2.28 Å."}, "C": {"r2SCAN_energy_eV": 1.47, "is": "Mo between the sites. Nearest to the guest are 1 C at 1.79 Å."}, "D": {"r2SCAN_energy_eV": 1.65, "is": "Mo between the sites. Nearest to the guest are 1 C at 1.80 Å, 3 C at 2.23 to 2.24 Å and 2 Si at 2.24 Å."}, "E": {"r2SCAN_energy_eV": 2.95, "is": "Mo between the sites. Nearest to the guest are 1 C at 1.83 Å and 4 Si at 2.21 to 2.24 Å."}}, "hops": [{"hop": 1, "between": ["A", "A"], "largest_moves": "Mo by 3.1 Å", "r2SCAN_energies_along_it_eV": [0.0, 1.29, 3.03, 3.51, 3.5, 3.1, 1.31, 0.0], "is_the_highest": true, "its_moments_or_occupations_change_on_the_way": true}], "a_sequence_of_hops_that_repeats": [1], "at_the_highest_saddle": "Nearest to the guest are 1 C at 1.85 Å, 2 Si at 2.18 to 2.23 Å and 2 C at 2.18 to 2.27 Å."}, "other_spins_with_energies_over_this_lowest_form": [{"unpaired_electrons": 2, "lowest_form_eV": {"r2SCAN": 0.69, "HSE06": 0.84}, "top_of_its_path_eV": {"r2SCAN": 3.34, "HSE06": 3.67}}], "r2SCAN_as_relaxed_by_sites_in_the_supercell_eV": {"96": 3.51, "400": 3.51, "96, for the larger cell's form and saddle": 3.6}, "structures": {"about": "The cells are the host's r²SCAN ones. The atoms are those within 4.5 Å of the guest, in Å from it, as r²SCAN relaxed them. The saddle needn't lie beside the lowest form.", "space_group": "P6_3mc (186)", "conventional_cell_ang": [[3.078, 0.0, 0.0], [-1.539, 2.665, 0.0], [0.0, 0.0, 10.077]], "supercell_ang": [[15.388, 0.0, 0.0], [-7.694, 13.326, 0.0], [0.0, 0.0, 20.153]], "lowest_form": ["Mo 0.00 0.00 0.00", "Si 0.00 -2.03 -0.87", "Si -1.76 1.01 -0.87", "Si 1.75 1.01 -0.87", "C 1.67 0.96 1.08", "C -1.67 0.96 1.08", "C 0.00 -1.93 1.08", "C -1.57 -0.91 -1.44", "C 0.00 1.81 -1.45", "C 1.57 -0.91 -1.45", "Si 0.00 1.80 1.70", "Si 1.56 -0.90 1.70", "Si -1.57 -0.90 1.70", "Si 0.00 3.58 -0.82", "Si 3.10 -1.79 -0.82", "Si -3.10 -1.79 -0.82", "C 0.00 3.57 1.06", "C 3.09 -1.79 1.06", "C -3.10 -1.79 1.06", "Si 0.00 1.77 -3.34", "Si 1.54 -0.89 -3.34", "Si -1.54 -0.89 -3.34", "C 0.00 0.00 -3.97", "C 0.00 1.77 3.57", "C 1.54 -0.89 3.57", "Si 3.13 1.80 1.70", "C 3.19 1.84 -1.53", "C 0.00 -3.68 -1.53", "C -3.19 1.84 -1.53", "C -1.54 -0.89 3.57", "Si -3.13 1.80 1.70", "Si 0.00 -3.61 1.70", "Si 0.00 0.00 4.19"], "highest_saddle": ["Mo 0.00 0.00 0.00", "C -1.53 -0.48 0.93", "Si 0.98 0.98 1.68", "C 2.07 -0.22 0.65", "Si -1.27 -0.24 -1.81", "C 0.44 0.63 -2.13", "Si 1.95 -0.32 -1.42", "C 0.39 2.37 0.57", "Si 0.38 2.35 -1.37", "Si -1.22 -2.17 1.31", "C 0.38 -2.87 0.57", "Si 1.95 -2.02 1.24", "C -1.18 -2.09 -2.05", "Si -2.83 0.64 1.29", "Si 0.38 -2.88 -1.34", "C 0.45 0.66 3.35", "C 1.96 -2.09 -2.00", "C -2.82 0.67 -2.08", "C -2.70 2.38 0.59", "Si -1.16 3.25 1.22", "Si 3.56 0.67 1.24", "Si -2.70 2.38 -1.32", "C -1.15 -2.08 3.18", "Si 0.40 -1.17 3.78", "C -1.16 3.27 -1.95", "Si 0.40 0.60 -3.94", "Si 1.98 3.29 1.21", "C 3.48 0.61 -1.96", "C -2.72 -3.00 0.57", "C 1.94 -2.03 3.12", "Si -2.70 -2.95 -1.33", "C -2.71 0.65 3.17", "Si -1.16 1.53 3.79", "C 1.93 3.27 -1.95", "C 3.52 2.42 0.58", "C -4.30 -0.26 0.57", "Si 3.47 2.39 -1.32", "Si -4.27 -0.26 -1.33"]}, "notes_on_the_results": {"doubts": ["The lowest form's or the saddle's largest moves, in the smaller cell and then in HSE06, add up to over 0.8 Å, so HSE06's value is less sure.", "If the spin changes on the way, to 2 unpaired electrons, the barrier in r²SCAN could be as low as 3.34 eV. The crossing between the spins wasn't calculated."]}, "warnings_in_any_run_including_those_set_aside": {"cutoff_below_recommended": "The cutoff of 420 eV is below the recommended 500 eV.", "changed_orbitals": "An atom's p, d or f electrons moved to other orbitals or atoms between two SCF runs.", "neb_electronic_states": "The barrier may be based on energies from two different electronic states.", "neb_end_point": "The first end point has a residual force of 0.0911 eV/Å, so the barrier from this end point is underestimated.", "changed_spin": "The magnetic moment of an atom or the cell changed by 0.3 Bohr magnetons between two SCF runs.", "lost_moment": "An atom or the cell lost its initial magnetic moment.", "barrier_in_doubt": "The path is highest at an end point, so it has no barrier, to the accuracy of force_tolerance.", "gap_may_close": "At image 2: The band gap may be spurious or overestimated because this calculation uses exact exchange with too few k-points."}, "run_times": ["a first look at one charge, with several r²SCAN relaxations side by side, in our DFT code (97 atoms): 356 s on 16 vCPUs (AMD EPYC).", "a stretch of the search, which is many r²SCAN relaxations and elastic bands, in our DFT code, 10 runs (97 to 401 atoms): 854 to 6,638 s each on 16 vCPUs (AMD EPYC).", "r²SCAN single point, in our DFT code, 7 runs (97 atoms): 10 to 18 s each on 16 vCPUs (AMD EPYC).", "a stretch of the search, which is many r²SCAN relaxations and elastic bands, in our DFT code, 5 runs (97 to 401 atoms): 3,519 to 8,220 s each on 32 vCPUs (AMD EPYC).", "r²SCAN single point, at the higher cutoff and on the finer mesh, in our DFT code, 6 runs (401 atoms): 295 to 748 s each on 16 vCPUs (AMD EPYC).", "relaxations in r²SCAN and then in HSE06, in our DFT code, 2 runs (97 atoms): 66 to 139 s each on 16 vCPUs (AMD EPYC).", "elastic bands in r²SCAN and then in HSE06, with their ends' relaxations, in our DFT code, 4 runs (97 atoms): 477 to 2,032 s each on 16 vCPUs (AMD EPYC).", "HSE06 single point, in our DFT code, 2 runs (97 atoms): 47 to 66 s each on 16 vCPUs (AMD EPYC).", "r²SCAN single points that test a closed shell against spin-polarised states, in our DFT code (401 atoms): 708 s on 16 vCPUs (AMD EPYC).", "r²SCAN and HSE06 single points that test a closed shell against spin-polarised states, in our DFT code, 2 runs (97 atoms): 244 to 254 s each on 16 vCPUs (AMD EPYC)."]}